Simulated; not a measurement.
{"formula": "MgCd2Se3", "space_group": "Imm2", "property": "effective masses", "method": {"name": "r²SCAN+rVV10 without spin–orbit coupling or phonons, as the bare bands' conductivity masses, averaged over each edge's carriers at 300 K", "program": "The DFT code and BoltzTraP2 26.3.1", "known_error": "In our tests against HSE06 with spin–orbit coupling, r²SCAN's mean masses were 8% off for the electrons of 12 semiconductors and 13% off for the holes of nine, which were mostly too light."}, "notes": ["A carrier's mass is the harmonic mean over directions.", "The distance to the next band is the least at one k-point, among the states within 0.1 eV of the edge.", "The remaining notes are on the crystal's structure and ground state.", "The gap in r²SCAN+rVV10 is typically 20 to 30% too narrow, by our tests."], "structure": {"cell": {"a": 4.277, "b": 12.811, "c": 6.036}, "sites": [["Mg", "2a", 0, 0, 0], ["Cd", "4d", 0, 0.3343, 0.0033], ["Se", "2b", 0, 0.5, 0.2653], ["Se", "4d", 0, 0.1627, 0.2462]], "relaxed_in": "r²SCAN+rVV10", "starting_structure": "a calculated one from the Alexandria database"}, "values": {"electron_mass_mₑ": 0.16, "electron_masses_by_direction_mₑ": {"along a": 0.15, "along b": 0.16, "along c": 0.16}, "electron_density_of_states_mass_mₑ": 0.15, "effective_density_of_conduction_states_at_300_K_per_cm3": 1.5e+18, "conduction_bottom_at": "Γ", "distance_to_the_next_conduction_band_eV": 2.72, "hole_mass_mₑ": 0.85, "hole_masses_by_direction_mₑ": {"along a": 0.49, "along c": 1.0, "along b": 1.9}, "hole_density_of_states_mass_mₑ": 1.5, "effective_density_of_valence_states_at_300_K_per_cm3": 4.7e+19, "valence_top_at": "Γ", "distance_to_the_next_valence_band_eV": 0.0}, "ground_state": {"method": "r²SCAN+rVV10", "program": "dft", "energy_above_hull_meV_per_atom": 9, "magnetic_order": "none"}, "run_times": {"this_property": ["r²SCAN+rVV10 single point with band energies, 2 runs (6 atoms, 72 k-points): 14 s (bands at 1 k-point) and 17 s (bands at 65 k-points) on 4 vCPUs (AMD EPYC).", "r²SCAN+rVV10 single point with band energies, 5 runs (6 atoms, 72 k-points): from 12 s (bands at 320 k-points) to 24 s (bands at 260 k-points) on 16 vCPUs, summing to 78 s.", "BoltzTraP2, band interpolation and Boltzmann transport (6 atoms, 4 bands, 730 irreducible k-points): 34 s on 4 vCPUs (AMD EPYC).", "Together these used 25 vCPU-minutes."]}}